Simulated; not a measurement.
{"property": "core-level binding energies and their shifts (XPS)", "surface": "bare α-Al₂O₃(0001)", "species": "What this step leaves on the surface.", "step": "Dissociative adsorption, on bare α-Al₂O₃(0001): MoCl₅ dissociates at its bond to Cl", "equation": "MoCl₅ → MoCl₄* + Cl*", "notation": "A star marks what is bound to the surface.", "molecules": ["MoCl₅, molybdenum pentachloride"], "structure_from": "r²SCAN+rVV10 in our DFT code relaxed it, after a search with a learned potential. Nothing here shows that the step occurs, and the product may have lower forms.", "series": ["Core levels after a step on several surfaces: MoCl₅ dissociates at its bond to Cl, changing the surface", "Core levels after a step on bare α-Al₂O₃(0001): MCl₅ dissociates at its bond to Cl, changing the central atom M", "Core levels after a step on bare α-Al₂O₃(0001): a precursor of Mo dissociates at its bond to Cl, changing the rest of the precursor"], "slab": "The slab was cut from the bulk crystal, with 4 Al–O₃–Al layers, of which the lowest is held. Its back is bare and relaxed. Here its cell has 56 Al, 84 O, Mo and 5 Cl in all, on 1.37 nm², which makes 0.73 of the added species per nm².", "definition": "A binding energy is the energy that takes one electron out of that atom's core shell, with the other electrons relaxed and the nuclei held, as in the main line of an X-ray photoelectron spectrum (XPS). It counts from the clean face's vacuum level, with the substrate's own lines held where they are on the clean face, as spectra are aligned in practice. A measured spectrum counts from the sample's Fermi level, and so lies several eV lower, so it's the distances between the lines here, the substrate's included, that compare with one. A shift is this line less the other, so that a positive one is a higher binding energy. Its initial-state part is the change in the depth of the shell's Kohn–Sham level without a hole, and its final-state part is the rest, which is negative where the hole is better screened. Satellites, multiplets and vibrations are left out.", "method": "Plane-wave PAW DFT in VASP 6.6.1, in r²SCAN, HSE06 and PBEsol, all on that one structure, with a cutoff of 450 eV, real-space projectors, Gaussian smearing of 0.05 eV, the Γ point, and the Coulomb kernel cut off across the vacuum. The PAW files are Al_GW, O, Mo_sv and Cl_GW. Each energy is the difference of two self-consistent total energies, with and without the hole (ΔSCF). The hole is spherical and has no spin, and the rest of the core is frozen. The runs are spin-polarised, with the total moment held at 1 μB. The electron leaves the slab. Our own classical correction turns the thin slab, with a hole in every cell, into a thick solid with one hole. It treats the hole as a charge in a layered dielectric (after Komsa and Pasquarello, Phys. Rev. Lett. 110, 095505, 2013), whose permittivity is the slab's own answer to a field in r²SCAN. With a hole the bands' fillings are held, with few or no empty bands, so VASP's warnings of too few bands and of their order are expected. The energy is minimised until a step gains under 3 meV, or for at most 21 steps (twice, if those still gain over 30), in PBEsol from the ground state's orbitals, and then in each other functional from the last one's. That aims at the state which grows out of the ground state, though where the hole pulls an empty level down, electrons can drift into it. Charges are Bader's, from critic2, and count the hole's own. They're only a rough guide to a shift, since a hole makes its atom's basin swell, and the border between two atoms of one element moves easily. So a species' gain of Bader electrons overstates what the hole draws from the slab, most of all where its atom is bonded to the surface. A bond here is a distance within about 0.4 Å of the sum of two covalent radii.", "scale": "", "known_errors": "Our lab check was on OH, water and small molecules on oxides, half of them on TiO₂. r²SCAN missed 14 measured shifts between two lines of one element in one sample by 0.30 eV on average, or 11% of their mean size (HSE06 by 0.31 eV and PBEsol by 0.29 eV), and by 1.1 at most, and had the right sign in 14 of the 14 of 0.2 eV or more. It missed 4 distances between lines of unlike elements by 0.34 eV on average, or 0.16% (HSE06 by 0.26 eV and PBEsol by 0.53 eV), and by 0.5 at most. That met our own marks. It had no case like this one, with such a species on this sort of substrate, so these values' errors may be larger. A transition metal's own line in a compound is less sure: r²SCAN missed 6 measured shifts of Ti, Cr, Fe and Co between gases by 0.45 eV on average, or 18% (HSE06 by 0.30 eV). The scale of Mo and Al is set in a metallic crystal, and carries over to other materials less well. On such scales r²SCAN's binding energies of gases were off from measurements by -0.1 to +0.1 eV for Sn, -1.2 to -0.3 eV for Ti, -1.1 to -0.3 eV for Cr, +0.3 to +0.4 eV for Fe and +0.2 to +0.9 eV for Co (at most 0.3%), and no other element was tested. A distance between such a line and another element's has that error too, and shifts between like compounds should be surer. On the molecules by which we chose the PAW files, r²SCAN's shifts differed on average from those of all-electron PySCF, whose whole core relaxes, by 0.17 eV for Mo (3%; 4 molecules; 0.04 eV in the final-state part alone), 0.09 eV for Cl (3%; 7 molecules; 0.03 eV in the final-state part alone), 0.03 eV for O (2%; 8 molecules; 0.05 eV in the final-state part alone) and 0.15 eV for Al (6%; 6 molecules; 0.09 eV in the final-state part alone). In tests on a few insulators and semiconductors, a line moved by 0.03 eV on average and 0.16 at most with the holes twice as far apart, at the same coverage (21 holes, in PBEsol); by 0.03 eV on average and 0.10 at most with a thicker slab (9 holes, in PBEsol); by 0.01 eV on average and 0.08 at most with a finer k-mesh (15 holes, in PBEsol); by 0.03 eV on average and 0.13 at most with a cutoff of 600 eV and exact projectors (9 holes, in r²SCAN). Between our thin slabs of one compound, the distance of the substrate's own lines from each other varies by up to about 0.4 eV (0.7 in SrTiO₃). No shift of a surface species from a free molecule was checked against measurements, and such a one also has the error of the face's vacuum level. The lines are for this coverage, and include the field of the species in the other cells. In three PBEsol tests outside metals, a quarter of the coverage moved a line by 0.14 to 0.37 eV, or 14 to 27% of the species' change to the vacuum level. A line also depends on its structure: bonds 0.02 Å shorter moved one molecule's Hf 4f by 0.22 eV.", "substrate": {"about": "Its own lines are of a hole on one atom near the clean slab's middle, which is only 3 Å under its outermost atoms, moved by their initial-state shifts to the mean of that element's atoms there.", "binding_energy_eV": {"Al 2p3/2": {"r²SCAN": 78.69, "HSE06": 78.57, "PBEsol": 78.47}, "O 1s": {"r²SCAN": 535.34, "HSE06": 535.24, "PBEsol": 535.46}}, "electronic_permittivity_in_the_slab's_middle_in_r²SCAN": 3.2, "change_of_the_vacuum_level_from_the_clean_face's_in_r²SCAN_eV": 0.87}, "lines": [{"line": "Mo 3d5/2", "atom": "Mo1", "which_is": "Mo in Cl4Mo, bonded to 4 Cl, and to 3 O of the surface", "atoms_like_it_with_itself": 1, "bond_lengths_ang": {"Cl": [2.31, 2.33, 2.55, 2.63], "surface O": [1.87, 2.08, 2.19]}, "height_over_the_clean_face's_outermost_heavy_atom_ang": 1.4, "rerun": "So r²SCAN and HSE06 were run again from r²SCAN's own ground state, which stops sooner, with less of that transfer, and those are the values here. Where a transfer is real, the first value may be the better one. PBEsol's correction for the images takes the new dipole too. At first r²SCAN gave 236.73 eV.", "doubt": "Its energy was slow to settle, probably as electrons drifted into a level that the hole pulls down. So every functional's value may include some or all of that transfer, and a measured line may be split, or lie higher. The atom has a moment, so its measured line is split by the hole's spin, and this is only about the mean of those parts. The functionals differ by over 1 eV, which is far more than usual.", "binding_energy_eV": {"r²SCAN": 236.9, "HSE06": 237.64, "PBEsol": 236.38}, "shifts": [{"from": "free Mo(CO)6's Mo bonded to 6 C", "eV": {"r²SCAN": 2.05, "HSE06": 2.79, "PBEsol": 1.59}, "initial-state_part_in_r²SCAN_eV": 3.39, "final-state_part_in_r²SCAN_eV": -1.34}], "in_r²SCAN": {"bader_charge_without_and_with_the_hole_e": [2.22, 1.88], "species'_gain_of_bader_electrons_with_the_hole": 0.64, "moment_without_and_with_the_hole_muB": [0.85, 0.83], "correction_for_the_hole's_images_already_included_eV": 2.28}}, {"line": "Cl 2p3/2", "atom": "Cl2", "which_is": "Cl in Cl4Mo, bonded to Mo, and to Al of the surface", "atoms_like_it_with_itself": 1, "bond_lengths_ang": {"Mo": [2.63], "surface Al": [2.23]}, "height_over_the_clean_face's_outermost_heavy_atom_ang": 2.4, "binding_energy_eV": {"r²SCAN": 204.29, "HSE06": 204.36, "PBEsol": 204.32}, "shifts": [{"from": "free HCl's Cl bonded to H", "eV": {"r²SCAN": -3.1, "HSE06": -3.03, "PBEsol": -3.07}, "initial-state_part_in_r²SCAN_eV": -0.52, "final-state_part_in_r²SCAN_eV": -2.58}], "in_r²SCAN": {"bader_charge_without_and_with_the_hole_e": [-0.69, 0.01], "species'_gain_of_bader_electrons_with_the_hole": 0.24, "correction_for_the_hole's_images_already_included_eV": 2.41}}, {"line": "Cl 2p3/2", "atom": "Cl3", "which_is": "Cl in Cl4Mo, bonded to Mo, and to Al of the surface", "atoms_like_it_with_itself": 1, "bond_lengths_ang": {"Mo": [2.55], "surface Al": [2.23]}, "height_over_the_clean_face's_outermost_heavy_atom_ang": 2.5, "binding_energy_eV": {"r²SCAN": 204.66, "HSE06": 204.75, "PBEsol": 204.65}, "shifts": [{"from": "free HCl's Cl bonded to H", "eV": {"r²SCAN": -2.73, "HSE06": -2.64, "PBEsol": -2.74}, "initial-state_part_in_r²SCAN_eV": -0.07, "final-state_part_in_r²SCAN_eV": -2.66}], "in_r²SCAN": {"bader_charge_without_and_with_the_hole_e": [-0.64, 0.01], "species'_gain_of_bader_electrons_with_the_hole": 0.25, "correction_for_the_hole's_images_already_included_eV": 2.41}}, {"line": "Cl 2p3/2", "atom": "Cl4", "which_is": "Cl, bonded to Al of the surface", "atoms_like_it_with_itself": 1, "bond_lengths_ang": {"surface Al": [2.12]}, "height_over_the_clean_face's_outermost_heavy_atom_ang": 2.8, "binding_energy_eV": {"r²SCAN": 203.48, "HSE06": 203.47, "PBEsol": 203.53}, "shifts": [{"from": "free HCl's Cl bonded to H", "eV": {"r²SCAN": -3.91, "HSE06": -3.92, "PBEsol": -3.86}, "initial-state_part_in_r²SCAN_eV": -1.81, "final-state_part_in_r²SCAN_eV": -2.1}], "in_r²SCAN": {"bader_charge_without_and_with_the_hole_e": [-0.81, 0.02], "species'_gain_of_bader_electrons_with_the_hole": 0.19, "correction_for_the_hole's_images_already_included_eV": 2.47}}, {"line": "Cl 2p3/2", "atom": "Cl5", "which_is": "Cl in Cl4Mo, bonded to Mo", "atoms_like_it_with_itself": 2, "bond_lengths_ang": {"Mo": [2.33]}, "height_over_the_clean_face's_outermost_heavy_atom_ang": 2.5, "binding_energy_eV": {"r²SCAN": 203.19, "HSE06": 203.27, "PBEsol": 203.24}, "shifts": [{"from": "free HCl's Cl bonded to H", "eV": {"r²SCAN": -4.2, "HSE06": -4.12, "PBEsol": -4.15}, "initial-state_part_in_r²SCAN_eV": -1.1, "final-state_part_in_r²SCAN_eV": -3.1}], "in_r²SCAN": {"bader_charge_without_and_with_the_hole_e": [-0.44, 0.09], "species'_gain_of_bader_electrons_with_the_hole": 0.3, "range_of_the_like_atoms'_initial-state_shifts_from_this_one_eV": [0.0, 0.24], "correction_for_the_hole's_images_already_included_eV": 2.41}}, {"line": "O 1s", "atom": "O6", "which_is": "surface O bonded to 3 Al, and to Mo of the species", "atoms_like_it_with_itself": 2, "bond_lengths_ang": {"Al": [1.8, 1.88, 2.05], "species Mo": [2.19]}, "height_over_the_clean_face's_outermost_heavy_atom_ang": -0.1, "binding_energy_eV": {"r²SCAN": 536.01, "HSE06": 536.0, "PBEsol": 536.11}, "shifts": [{"from": "the substrate's own line", "eV": {"r²SCAN": 0.67, "HSE06": 0.76, "PBEsol": 0.65}, "initial-state_part_in_r²SCAN_eV": 1.06, "final-state_part_in_r²SCAN_eV": -0.39}], "in_r²SCAN": {"bader_charge_without_and_with_the_hole_e": [-1.53, -0.93], "range_of_the_like_atoms'_initial-state_shifts_from_this_one_eV": [0.0, 0.33], "correction_for_the_hole's_images_already_included_eV": 2.26}}, {"line": "Al 2p3/2", "atom": "Al7", "which_is": "surface Al bonded to 3 O, and to Cl of the species", "atoms_like_it_with_itself": 3, "bond_lengths_ang": {"O": [1.71, 1.71, 1.82], "species Cl": [2.23]}, "height_over_the_clean_face's_outermost_heavy_atom_ang": 0.4, "binding_energy_eV": {"r²SCAN": 78.99, "HSE06": 78.96, "PBEsol": 78.82}, "shifts": [{"from": "the substrate's own line", "eV": {"r²SCAN": 0.3, "HSE06": 0.39, "PBEsol": 0.35}, "initial-state_part_in_r²SCAN_eV": 0.13, "final-state_part_in_r²SCAN_eV": 0.17}], "in_r²SCAN": {"bader_charge_without_and_with_the_hole_e": [2.46, 2.87], "range_of_the_like_atoms'_initial-state_shifts_from_this_one_eV": [-0.07, 0.02], "correction_for_the_hole's_images_already_included_eV": 2.27}}, {"line": "O 1s", "atom": "O8", "which_is": "surface O bonded to 2 Al, and to Mo of the species", "atoms_like_it_with_itself": 1, "bond_lengths_ang": {"Al": [1.87, 1.95], "species Mo": [1.87]}, "height_over_the_clean_face's_outermost_heavy_atom_ang": -0.1, "binding_energy_eV": {"r²SCAN": 535.65, "HSE06": 535.65, "PBEsol": 535.76}, "shifts": [{"from": "the substrate's own line", "eV": {"r²SCAN": 0.31, "HSE06": 0.41, "PBEsol": 0.29}, "initial-state_part_in_r²SCAN_eV": 1.31, "final-state_part_in_r²SCAN_eV": -1.0}], "in_r²SCAN": {"bader_charge_without_and_with_the_hole_e": [-1.23, -0.81], "correction_for_the_hole's_images_already_included_eV": 2.29}}, {"line": "O 1s", "atom": "O9", "which_is": "surface O bonded to 4 Al", "atoms_like_it_with_itself": 1, "bond_lengths_ang": {"Al": [1.73, 1.87, 1.91, 2.01]}, "height_over_the_clean_face's_outermost_heavy_atom_ang": -0.1, "binding_energy_eV": {"r²SCAN": 536.52, "HSE06": 536.44, "PBEsol": 536.59}, "shifts": [{"from": "the substrate's own line", "eV": {"r²SCAN": 1.18, "HSE06": 1.21, "PBEsol": 1.13}, "initial-state_part_in_r²SCAN_eV": 0.86, "final-state_part_in_r²SCAN_eV": 0.32}], "in_r²SCAN": {"bader_charge_without_and_with_the_hole_e": [-1.69, -0.97], "correction_for_the_hole's_images_already_included_eV": 2.21}}], "agreement_of_the_functionals": {"shifts_whose_sign_they_agree_on": 9, "shifts_whose_sign_they_disagree_on": 0, "their_mean_span": "0.21 eV, or 10% of the shifts' mean size"}, "clean_face's_top_atoms'_binding_energies_in_r²SCAN_eV": ["Al bonded to 3 O, 0.0 Å deep: 79.04", "O bonded to 3 Al, 0.1 Å deep: 535.48", "Al bonded to 6 O, 1.0 Å deep: 78.19", "Al bonded to 6 O, 1.3 Å deep: 78.65"], "structure": {"about": "In Å, with z along the outward normal. The atoms with lines are numbered, and the rest of the species and the slab's nearest atoms follow.", "cell_ang": [[12.576, 0.0, 0.0], [-6.288, 10.891, 0.0], [0.0, 0.0, 20.0]], "atoms": ["Mo1 0.00 0.00 0.00", "Cl2 2.03 1.31 1.05", "Cl3 -1.14 1.97 1.14", "Cl4 -0.62 -4.40 1.41", "Cl5 -1.76 -1.02 1.14", "O6 -0.10 1.64 -1.45", "Al7 2.87 0.81 -0.95", "O8 -0.91 -0.65 -1.50", "O9 -0.19 -5.34 -1.47", "Cl 1.17 -1.62 1.16", "O 4.36 0.16 -1.48", "O 2.56 2.34 -1.63", "Al 0.12 -7.03 -1.31", "Al -1.70 2.34 -1.00", "O 1.49 -0.28 -1.43", "Al -1.73 -5.00 -2.48", "Al -2.54 -0.31 -2.35", "Al 1.04 2.80 -2.39", "Al -0.53 -3.69 -0.59", "Al 0.14 0.21 -2.90", "Al 1.05 -4.44 -2.76", "O 0.76 -3.02 -1.54", "O -2.00 -3.52 -1.49", "O -0.55 -4.05 -3.70", "O -1.45 0.65 -3.68", "O 2.41 -5.01 -1.53", "O 1.30 1.35 -3.69", "O 0.55 -1.39 -3.66", "O -1.37 -6.44 -3.66", "O -2.25 -1.74 -3.60", "O -0.36 3.26 -3.62", "O -2.80 -6.11 -1.55", "O -2.90 1.24 -1.53", "O 0.64 4.30 -1.49"]}, "run_times": ["the ground state of a slab in VASP, in PBEsol and then r²SCAN and then HSE06, with its answer to a field (146 atoms): 2,830 s on 16 vCPUs (AMD EPYC).", "a core hole of a slab in VASP, in PBEsol and then r²SCAN and then HSE06, 9 runs (146 atoms): 1,889 to 3,867 s each on 16 vCPUs (AMD EPYC, Intel Xeon).", "a core hole of a slab in VASP, in r²SCAN and then HSE06 (146 atoms): 3,436 s on 16 vCPUs (Intel Xeon)."]}